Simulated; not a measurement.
{"material": "Be(0001) on La₂O₃(0001) (A-type sesquioxide structure)", "family": "metal films on oxides and halides", "design": {"metal": "Be(0001)", "substrate": "La2O3(0001)"}, "interface": "Be(0001) on La₂O₃(0001) (A-type sesquioxide structure)", "metal_structure": "hcp", "model": "A clean film on a clean face, at 0 K. It is strained to a common cell with at least six of its atoms to a layer, and never to a smaller one or a multiple of that, even where the two lattices match, so it usually meets the face at many different sites. The work of adhesion is the work to part them, or twice the metal's surface energy if that is less. The contact angle follows from it by the Young–Dupré equation.", "method": "r²SCAN+rVV10 with PAW at 450 eV, in the DFT code. The learned potential PET-MAD searched for the face's reconstruction and the film's placing, and DFT relaxed the lowest that it found, with the ceramic's lower half held and the film's outer layers rigid. There is no dipole correction. Each material's crystal and surface energy, and an insulator's band edges, were calculated once beforehand, and aren't among this design's timed runs.", "check_against_measurements": {"summary": "The work of adhesion was compared with published wetting, mostly read at second hand (Harding 1970, Ogino 1973, Li 1992, Gladkikh 2015, and others). Nearly all is of liquid drops, whose works were divided by 0.78, the median ratio of the liquids' measured tensions to the calculated surface energies. On 46 pairs, changes were 0.73 J/m² off, against 0.84 for predicting none, but changes of substrate alone were no better than predicting none, and Fe, Co and Ni on silica came out about 1 J/m² too low. So the least change is supported only for a change of metal. A single contact angle, fitted to all pairs, does better, at 0.60. Pairs that reacted in the laboratory were left out, though some are allowed here, such as Ti on MgO. The angle was not scored, and the height and the barrier are unchecked. Three pairs that were found later, on Y₂O₃ and BaTiO₃, were missed by 0.4 to 0.6 J/m², and leave those figures nearly as they are. Only 16 of the listed crystals were compared, so the rest are unchecked, as are films of Sb, Bi and compounds.", "properties": {"work of adhesion": {"bar": "missed, with an error in a change of 0.73 J/m² where at most 0.45 was allowed, and 73% of signs right where 80% were needed", "least_change_taken_as_resolved": "0.8 J/m²"}}, "failed": {"a work of adhesion's change between two substrates": "an error in a change of 0.68 J/m², against a bar of 0.45 and 0.60 for predicting no change"}}, "known_limit": "The work to part is the strained film's, while the metal's surface energy is the unstrained one. The contact angle, the cap on the work of adhesion and any interface energy therefore mix the two, and may be biased where the strain changes the film's area by over 5%, as it does in this cell. The size of that bias wasn't calculated.", "caution": "Some of these results are doubtful; see the notes after them.", "work_of_adhesion_J_per_m2": 1.28, "work_to_part_J_per_m2": 1.28, "work_to_part_before_sides_relax_J_per_m2": 2.4, "work_to_part_by_PET_MAD_J_per_m2": 0.96, "given_back_as_sides_relax_J_per_m2": {"film": 0.82, "ceramic": 0.3}, "contact_angle_degrees": 111, "metal_surface_energy_J_per_m2": 1.99, "ceramic_surface_energy_mean_of_both_faces_J_per_m2": 0.98, "first_layer_above_highest_ceramic_atom_angstrom": 2.22, "first_layer_to_nearest_ceramic_atom": {"Be–O": {"least_angstrom": 1.58, "mean_angstrom": 2.85, "film_atoms": 13, "film_atoms_near_the_least": 3, "near_means_within_angstrom": 0.35}, "Be–La": {"least_angstrom": 3.1, "mean_angstrom": 3.3, "film_atoms": 13, "film_atoms_near_the_least": 10, "near_means_within_angstrom": 0.35}}, "in_the_top_angstrom_of_a_cell_of_the_bare_face": "1 O and 1 La", "area_angstrom2": 53.5, "film_principal_strains": [-0.0357, -0.0357], "angle_as_laid_between_film_shortest_in_plane_bond_and_face_shortest_repeat_degrees": 13.9, "k_mesh": [4, 4, 1], "electron_barrier_with_HSE06_edges_eV": 2.37, "ceramic_HSE06_gap_on_its_mesh_eV": 5.29, "barrier_range_over_the_middle_atoms_eV": 0.39, "barrier_definition": "The bulk's HSE06 conduction edge, lined up on the electrostatic potential at the slab's middle atoms, less the slab's r²SCAN+rVV10 Fermi level. The range is the span of those atoms' line-ups. That span is between single sites of a thin, relaxed slab, and isn't the mean's error. In 173 test designs the innermost atoms alone moved the mean by at most about 0.25 eV.", "bulk_HSE06_and_r2SCAN_edges_seconds_on_16_CPUs": 53, "structure_relaxed_by_PET_MAD": {"cell_angstrom": [[7.857, 0.0, 0.0], [-3.929, 6.805, 0.0], [0.0, 0.0, 29.353]], "elements": ["O", "O", "O", "O", "La", "La", "La", "La", "O", "O", "O", "O", "La", "La", "La", "La", "O", "O", "O", "O", "O", "O", "O", "O", "La", "La", "La", "La", "O", "O", "O", "O", "La", "La", "La", "La", "O", "O", "O", "O", "Be", "Be", "Be", "Be", "Be", "Be", "Be", "Be", "Be", "Be", "Be", "Be", "Be", "Be", "Be", "Be", "Be", "Be", "Be", "Be", "Be", "Be", "Be", "Be", "Be", "Be", "Be", "Be", "Be", "Be", "Be", "Be", "Be", "Be", "Be", "Be", "Be", "Be", "Be", "Be", "Be", "Be", "Be", "Be", "Be", "Be", "Be", "Be", "Be", "Be", "Be", "Be"], "positions_angstrom": [[0.006, 2.272, 5.5], [-1.959, 5.675, 5.5], [3.934, 2.272, 5.5], [1.97, 5.675, 5.5], [1.982, 1.147, 6.103], [0.018, 4.549, 6.103], [5.91, 1.147, 6.103], [3.946, 4.549, 6.103], [3.91, 6.79, 7.606], [5.874, 3.388, 7.606], [-0.019, 6.79, 7.606], [1.945, 3.388, 7.606], [0.004, 2.271, 9.084], [-1.96, 5.673, 9.084], [3.933, 2.271, 9.084], [1.968, 5.673, 9.084], [1.964, 1.134, 9.743], [-0.0, 4.536, 9.743], [5.893, 1.134, 9.743], [3.929, 4.536, 9.743], [0.031, 2.256, 11.606], [-1.968, 5.701, 11.61], [3.902, 2.247, 11.605], [1.966, 5.671, 11.444], [1.963, 1.135, 12.283], [0.033, 4.564, 12.175], [5.899, 1.095, 12.178], [3.887, 4.549, 12.178], [7.718, -0.393, 13.739], [5.888, 3.383, 14.011], [4.334, 0.074, 13.732], [1.696, 3.708, 13.728], [0.107, 2.506, 15.339], [-2.252, 5.638, 15.34], [4.086, 2.032, 15.334], [1.958, 5.659, 15.206], [1.959, 1.125, 14.966], [-0.141, 4.805, 15.983], [6.196, 1.097, 16.0], [3.742, 4.268, 15.99], [3.132, 9.79, 18.452], [4.662, 8.265, 18.391], [5.31, 10.335, 18.405], [5.643, 4.582, 18.447], [6.192, 6.669, 18.395], [6.806, 8.795, 18.39], [11.364, 4.154, 17.528], [7.747, 5.044, 17.524], [8.272, 7.195, 18.404], [8.888, 9.363, 18.454], [9.814, 5.643, 18.434], [2.482, 7.733, 17.534], [4.074, 6.203, 18.406], [3.469, 8.598, 20.261], [4.969, 7.031, 20.231], [5.58, 9.134, 20.229], [1.953, 10.174, 20.259], [6.485, 5.469, 20.266], [7.095, 7.552, 20.23], [7.688, 9.646, 20.268], [7.993, 3.896, 20.213], [8.614, 5.997, 20.259], [9.211, 8.082, 20.209], [10.096, 4.422, 20.261], [10.718, 6.492, 20.262], [4.367, 4.931, 20.203], [3.159, 9.824, 22.068], [4.67, 8.254, 22.068], [5.274, 10.347, 22.068], [5.576, 4.59, 22.068], [6.181, 6.683, 22.068], [6.785, 8.777, 22.068], [11.318, 4.066, 22.068], [7.692, 5.113, 22.068], [8.296, 7.207, 22.068], [8.901, 9.3, 22.068], [9.807, 5.636, 22.068], [2.554, 7.73, 22.068], [4.066, 6.16, 22.068], [3.461, 8.602, 23.854], [4.972, 7.032, 23.854], [5.576, 9.126, 23.854], [1.95, 10.173, 23.854], [6.483, 5.462, 23.854], [7.088, 7.556, 23.854], [7.692, 9.649, 23.854], [7.994, 3.892, 23.854], [8.599, 5.985, 23.854], [9.203, 8.079, 23.854], [10.11, 4.415, 23.854], [10.714, 6.509, 23.854], [4.368, 4.938, 23.854]]}, "structure_relaxed_by_DFT": {"cell_angstrom": [[7.857, 0.0, 0.0], [-3.929, 6.805, 0.0], [0.0, 0.0, 29.353]], "elements": ["O", "O", "O", "O", "La", "La", "La", "La", "O", "O", "O", "O", "La", "La", "La", "La", "O", "O", "O", "O", "O", "O", "O", "O", "La", "La", "La", "La", "O", "O", "O", "O", "La", "La", "La", "La", "O", "O", "O", "O", "Be", "Be", "Be", "Be", "Be", "Be", "Be", "Be", "Be", "Be", "Be", "Be", "Be", "Be", "Be", "Be", "Be", "Be", "Be", "Be", "Be", "Be", "Be", "Be", "Be", "Be", "Be", "Be", "Be", "Be", "Be", "Be", "Be", "Be", "Be", "Be", "Be", "Be", "Be", "Be", "Be", "Be", "Be", "Be", "Be", "Be", "Be", "Be", "Be", "Be", "Be", "Be"], "positions_angstrom": [[0.006, 2.272, 5.5], [-1.959, 5.675, 5.5], [3.934, 2.272, 5.5], [1.97, 5.675, 5.5], [1.982, 1.147, 6.103], [0.018, 4.549, 6.103], [5.91, 1.147, 6.103], [3.946, 4.549, 6.103], [3.91, 6.79, 7.606], [5.874, 3.388, 7.606], [-0.019, 6.79, 7.606], [1.945, 3.388, 7.606], [0.004, 2.271, 9.084], [-1.96, 5.673, 9.084], [3.933, 2.271, 9.084], [1.968, 5.673, 9.084], [1.964, 1.134, 9.743], [0.0, 4.536, 9.743], [5.893, 1.134, 9.743], [3.929, 4.536, 9.743], [0.026, 2.258, 11.61], [-1.971, 5.695, 11.611], [3.91, 2.246, 11.609], [1.965, 5.667, 11.436], [1.965, 1.132, 12.292], [0.032, 4.568, 12.183], [5.907, 1.084, 12.183], [3.883, 4.543, 12.182], [7.68, -0.282, 13.694], [5.89, 3.391, 13.935], [4.25, -0.021, 13.69], [1.812, 3.676, 13.688], [0.076, 2.439, 15.266], [-2.172, 5.636, 15.268], [4.045, 2.088, 15.266], [1.961, 5.655, 15.164], [1.96, 1.122, 14.937], [-0.12, 4.742, 15.948], [6.135, 1.105, 15.949], [3.792, 4.311, 15.951], [3.126, 9.783, 18.417], [4.663, 8.281, 18.335], [5.321, 10.338, 18.355], [5.652, 4.594, 18.42], [6.183, 6.674, 18.338], [6.813, 8.797, 18.333], [11.383, 4.174, 17.503], [7.752, 5.03, 17.501], [8.263, 7.198, 18.353], [8.884, 9.374, 18.418], [9.818, 5.649, 18.402], [2.454, 7.749, 17.502], [4.072, 6.223, 18.35], [3.476, 8.609, 20.238], [4.973, 7.037, 20.191], [5.581, 9.143, 20.19], [1.956, 10.184, 20.226], [6.487, 5.484, 20.24], [7.1, 7.564, 20.192], [7.69, 9.652, 20.237], [7.993, 3.912, 20.159], [8.617, 6.004, 20.213], [9.225, 8.088, 20.154], [10.099, 4.43, 20.221], [10.725, 6.503, 20.221], [4.365, 4.938, 20.15], [3.161, 9.831, 22.047], [4.672, 8.261, 22.047], [5.276, 10.355, 22.047], [5.579, 4.597, 22.047], [6.183, 6.691, 22.047], [6.788, 8.784, 22.047], [11.321, 4.073, 22.047], [7.694, 5.12, 22.047], [8.299, 7.214, 22.047], [8.903, 9.308, 22.047], [9.81, 5.644, 22.047], [2.557, 7.737, 22.047], [4.068, 6.167, 22.047], [3.463, 8.61, 23.832], [4.974, 7.04, 23.832], [5.579, 9.133, 23.832], [1.952, 10.18, 23.832], [6.485, 5.469, 23.832], [7.09, 7.563, 23.832], [7.694, 9.657, 23.832], [7.996, 3.899, 23.832], [8.601, 5.993, 23.832], [9.205, 8.086, 23.832], [10.112, 4.422, 23.832], [10.716, 6.516, 23.832], [4.37, 4.946, 23.832]]}, "notes_on_the_results": {"warnings": ["The first layer has been pulled out of shape. For 3 of its 13 Be, the nearest atom of the film's other layers is 2.88 to 2.89 Å away, against 2.18 Å as it was laid. Parting the film just behind that layer wasn't calculated."]}, "run_times": ["search of a film's placings with PET-MAD (92 atoms): 58 s on 16 vCPUs (Intel Xeon).", "r²SCAN+rVV10 relaxation of a slab, 5 runs (40 to 92 atoms): 46 to 295 s each on 16 vCPUs (AMD EPYC, Intel Xeon).", "r²SCAN+rVV10 levels of a slab (92 atoms): 51 s on 16 vCPUs (AMD EPYC)."]}